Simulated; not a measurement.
{"formula": "Ba3Sr2Pt2", "space_group": "C2/m", "property": "optical response and colour of a metal", "method": {"name": "r²SCAN", "program": "dft", "known_error": "In our tests on 21 metals, its reflectance near 633 nm missed the measured one by 4 percentage points in the median, but by 19 to 28 in copper, TiN and AuAl₂, and in an earlier test by 38 in VN."}, "notes": ["The spectrum is that of independent particles, without local fields or spin–orbit coupling. The free electrons' damping isn't calculated, but taken as 0.1 eV. The transitions between bands are smeared by 0.1 eV, and their lifetimes, which would smooth peaks and dips, are left out.", "A reflectance is a flat surface's at normal incidence, and the colour is that of its mirror reflection in daylight. They and ε are means over polarisations. The film is free-standing and has that mean ε, and the sunlight is AM1.5G. The sphere is far smaller than the wavelength, and a value for a range is a mean over photon energy. The dip is the lowest clear local minimum from 390 to 750 nm, and its place is only rough.", "The lowest plasmon is taken as the first energy at which ε₁ rises through zero with an ε₂ under 2, or under 5 if that zero is sharp. The strongest peak of energy loss can lie far higher."], "structure": {"cell": {"a": 14.483, "b": 4.398, "c": 9.203, "beta": 110.63}, "sites": [["Ba", "2a", 0, 0, 0], ["Ba", "4i", 0.1284, 0, 0.4287], ["Sr", "4i", 0.3184, 0, 0.1706], ["Pt", "4i", 0.3168, 0, 0.7924]], "relaxed_in": "r²SCAN", "starting_structure": "a calculated one from the Alexandria database"}, "values": {"unscreened_plasma_energy_of_free_electrons_eV": 2.05, "least_unscreened_plasma_energy_over_polarisations_eV": 1.8, "polarisation_of_plasmon_and_onset": "in the direction in which the crystal conducts best", "lowest_plasmon_eV": 7.04, "interband_onset_eV": null, "reflectance_percent": {"450 nm": 27, "550 nm": 50, "633 nm": 57, "650 nm": 57}, "permittivity_at_633_nm": {"ε1": -5.1, "ε2": 9.3}, "dip_in_reflectance": {"wavelength_nm": 440, "reflectance_percent": 26}, "interband_ε2": {"0.5 eV": 45, "0.75 eV": 36, "1 eV": 29, "1.25 eV": 24, "1.5 eV": 17, "2 eV": 8.9, "3 eV": 5.9, "5 eV": 3.5}, "plasmonic_quality_−ε1/ε2_at_633_nm": 0.54, "colour_CIELAB": {"L*": 76, "a*": 0, "b*": 25, "C*": 25}, "sunlight_absorbed_by_an_opaque_piece_percent": 47, "daylight_through_a_10_nm_film_percent": 52, "width_of_hyperbolic_range_eV": 0.0, "absorption_of_a_small_sphere_in_water_um2_per_um3": {"400 to 700 nm": 34, "700 to 1350 nm": 7.6}, "mean_interband_ε2_from_800_to_2500_nm": 29}, "ground_state": {"method": "r²SCAN", "program": "dft", "energy_above_hull_meV_per_atom": 58, "magnetic_order": "none"}, "notes_on_the_results": {"notes": ["The free electrons' plasma energy is 2.05 eV (2.3 along b, 2.1 at 50° from c and 1.8 at 29° from a). The plasmon is given for light polarised in the direction in which the crystal conducts best. That polarisation's ε₁ first rises through zero at 0.37 eV, but with an ε₂ of 57 that is too damped to count as a plasmon. The lowest zero that is sharp, or has little loss, is the plasmon at 7.04 eV.", "Up to 8 eV, the mean ε₂ of the transitions between bands has a local peak of 6.8 at 3.2 eV. For light polarised in the direction in which the crystal conducts best, the ε₂ of the transitions between bands is already over 1 at 0.3 eV, the lowest energy that is looked at, so no onset is given. A clear window, in which it stays under 1 just above the plasmon, is looked for only where the plasmon lies under 5 eV.", "At 633 nm, by axis, ε is −8.0 + 8.1i at 29° from a, −5.1 + 9.2i at 49° from c and −2.0 + 11i along b. Depending on the polarisation, the reflectance runs from 48 to 64%, a contrast of 16 points.", "Between 0.5 and 5 eV, a small sphere of it in water absorbs with its most prominent peak at 2.51 eV, where its cross-section for each volume is 48 μm² per μm³ and ε is −1.7 + 3.9i for the polarisation that absorbs most. By 5 eV that cross-section has risen further, to 120. The sphere's plasmon needs ε₁ near −3.5 and a small ε₂.", "From 0.3 eV, the lowest energy that is looked at, to 1.17 eV, ε₁ is negative for one polarisation and positive for another, and that is the widest of several such stretches. But to count as hyperbolic it has to be larger in size than ε₂ in both, and no such range is 0.05 eV wide. Within that stretch it comes nearest at 0.80 eV, where ε is −7.1 + 35i along b and 7.4 + 39i at 31° from c."]}, "run_times": {"this_property": ["r²SCAN single point with independent-particle optics (7 atoms, 225 k-points, 151 bands, k·p interpolation between the k-points): 3.0 min on 4 vCPUs (AMD EPYC)."]}}